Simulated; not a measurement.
{"formula": "Sr3B2S6", "space_group": "C2/c", "property": "elastic stiffness", "method": {"name": "r²SCAN, from the stresses under strains of about 1% with the atoms relaxed, at 0 K", "program": "dft", "known_error": "In our tests of r²SCAN on semiconductors and insulators without moments, the bulk modulus was typically 6% from the measured one (167 crystals), and the shear modulus 4%, mostly too high (57)."}, "notes": ["The constants are the independent ones, in Voigt's notation, with x along a and y in the plane of a and b.", "The first three moduli are a polycrystal's, as Hill's means of Reuss's and Voigt's bounds, and they give the sound speeds and the Debye temperature. The hydrostatic bulk modulus is a single crystal's, in the limit of zero pressure. The minimum conductivity is Cahill's estimate of what vibrations alone would carry in the same solid fully disordered, at high temperature, and isn't the crystal's.", "An elastically stable crystal can still have unstable vibrations.", "The remaining notes are on the crystal's structure and ground state.", "The gap in r²SCAN is typically 20 to 30% too narrow, by our tests."], "structure": {"cell": {"a": 10.241, "b": 6.646, "c": 15.512, "beta": 102.3}, "sites": [["Sr", "4e", 0, 0.0192, 0.25], ["Sr", "8f", 0.1628, 0.4862, 0.5868], ["B", "8f", 0.1386, 0.3967, 0.8649], ["S", "8f", 0.0744, 0.2027, 0.9294], ["S", "8f", 0.111, 0.3416, 0.3923], ["S", "8f", 0.2218, 0.3069, 0.7801]], "relaxed_in": "r²SCAN", "starting_structure": "a measured one from the Crystallography Open Database"}, "values": {"bulk_modulus_GPa": 39.3, "shear_modulus_GPa": 22.3, "young_modulus_GPa": 56.2, "poisson_ratio": 0.26, "elastically_stable": true, "elastic_constants_GPa": {"C11": 62.1, "C12": 23.9, "C13": 28.2, "C22": 79.8, "C23": 23.7, "C33": 61.3, "C44": 19.6, "C55": 30.7, "C66": 22.1, "C15": 3.0, "C25": -6.2, "C35": -0.2, "C46": -3.2}, "density_g_per_cm3": 3.07, "hydrostatic_bulk_modulus_GPa": 39.1, "bulk_modulus_bounds_GPa": [39.1, 39.4], "shear_modulus_bounds_GPa": [21.5, 23.0], "universal_anisotropy_index": 0.34, "bulk_over_shear_modulus": 1.76, "young_moduli_along_x_y_z_GPa": [46.1, 65.6, 46.2], "linear_compressibilities_along_x_y_z_per_TPa": [9.08, 7.06, 9.4], "longitudinal_sound_speed_km_per_s": 4.74, "transverse_sound_speed_km_per_s": 2.69, "mean_sound_speed_km_per_s": 2.99, "debye_temperature_K": 311, "minimum_lattice_thermal_conductivity_W_per_m_K": 0.69}, "ground_state": {"method": "r²SCAN", "program": "dft", "energy_above_hull_meV_per_atom": 0, "magnetic_order": "none"}, "run_times": {"this_property": ["r²SCAN relaxation in a fixed cell for the elastic constants, 9 runs (22 atoms, 36 k-points): from 9 s (3 steps) to 24 s (5 steps) on 16 vCPUs (AMD EPYC), summing to 2.4 min."]}}